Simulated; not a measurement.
{"formula": "BaZn2Al6", "space_group": "P4/mmm", "property": "relaxed structure and formation energy", "method": {"name": "r²SCAN", "program": "dft", "known_error": "On alloys and other crystals with few anions or none in our tests, it missed measured formation enthalpies by 0.05 eV per atom and volumes by 1.5% on average. Its competing phases and elements may have used any of our builds. Put on one zero, their energies agreed within 0.13 meV per atom in nine of ten, but about one magnetic run in fifty ended in another state."}, "notes": ["A learned potential took the relaxation's first steps, and DFT finished it. No distortion of lower symmetry was looked for, except any that an order of spins or orbitals brings, so the crystal may be unstable against one.", "The hull is built from a list of measured and predicted phases of these elements, in the same method. Most of those were relaxed by a learned potential and then loosely by DFT, which in a few left the potential's cell as it was.", "The states at the Fermi level are averaged over about 0.1 eV.", "A label such as Al1 counts that element's sites, in the structure's order.", "The formation energy is relative to bcc Ba, hcp Zn and fcc Al.", "Our list of phases has no other structure of this formula, so none was compared."], "values": {"formation_energy_eV_per_atom": -0.119, "energy_above_hull_meV_per_atom": 65, "cohesive_energy_eV_per_atom": 3.07, "band_gap_eV": 0.0, "states_at_fermi_level_per_eV_per_atom": 0.33, "unenhanced_sommerfeld_coefficient_mJ_per_K2_per_mol_of_atoms": 0.79, "density_g_per_cm3": 4.0, "volume_Å3_per_atom": 19.85, "magnetic_order": "none", "dimensions_of_bonding": 3, "is_polar": false, "nearest_neighbours_Å": {"Zn–Zn": 2.57, "Zn–Al": 2.7, "Al–Al": 2.75, "Ba–Al": 3.51}, "neighbours": {"Ba": "8 Al at 3.51 Å and 8 Zn at 3.57 Å", "Zn": "1 Zn at 2.57 Å, 5 Al (4 at 2.70 and 1 at 2.75 Å) and 4 Ba at 3.57 Å", "Al1": "8 Al at 2.75 Å [cube]", "Al2": "2 Zn at 2.75 Å and 8 Al at 2.75 Å", "Al3": "2 Zn at 2.70 Å, 5 Al (4 at 2.75 and 1 at 2.85 Å) and 2 Ba at 3.51 Å [4 more Al at 3.33 Å]"}, "lowest_mixture_of_other_formulas": [{"formula": "BaAl4", "space_group": "I4/mmm", "share_of_atoms": 0.47, "formation_energy_eV_per_atom": -0.28, "structure_is_from": "the Materials Project"}, {"formula": "Al", "share_of_atoms": 0.291}, {"formula": "BaZn13", "space_group": "Fm-3c", "share_of_atoms": 0.239, "formation_energy_eV_per_atom": -0.216, "structure_is_from": "the Materials Project"}], "energy_above_that_mixture_meV_per_atom": 65}, "structure": {"cell": {"a": 4.706, "c": 8.068}, "sites": [["Ba", "1a", 0, 0, 0], ["Zn", "2h", 0.5, 0.5, 0.1591], ["Al", "1b", 0, 0, 0.5], ["Al", "1d", 0.5, 0.5, 0.5], ["Al", "4i", 0, 0.5, 0.3232]], "relaxed_in": "r²SCAN", "before_relaxation": {"source": "a calculated one from the Alexandria database", "space_group": "P4/mmm", "cell": {"a": 4.748, "c": 8.151}, "sites": [["Ba", "1a", 0, 0, 0], ["Zn", "2h", 0.5, 0.5, 0.1586], ["Al", "1b", 0, 0, 0.5], ["Al", "1d", 0.5, 0.5, 0.5], ["Al", "4i", 0, 0.5, 0.3218]]}}, "notes_on_the_results": {"notes": ["No moments survive from a start with parallel spins."]}, "run_times": {"relaxation_and_ground_state": ["The learned potential PET-MAD, first guess at the structure, which DFT may not use (9 atoms): 10 s on 4 vCPUs (Intel Xeon).", "r²SCAN single point, 4 runs (9 atoms): from 6 s (192 k-points, light settings) to 12 s (192 k-points, spin-polarised, light settings) on 4 vCPUs (AMD EPYC), summing to 37 s.", "r²SCAN relaxation (9 atoms, 216 k-points, 5 steps): 14 s on 4 vCPUs (AMD EPYC).", "r²SCAN relaxation (9 atoms, 486 k-points, 4 steps): 7 s on 16 vCPUs (AMD EPYC).", "r²SCAN single point with band energies (9 atoms, 294 k-points, bands at 126 k-points): 7 s on 16 vCPUs (AMD EPYC).", "Together these used 7.8 vCPU-minutes."]}}